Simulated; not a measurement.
{"formula": "WCrRuPt", "space_group": "Pmmm", "property": "magnetocrystalline anisotropy and orbital moments", "method": {"name": "r²SCAN with spin–orbit coupling, in the projected form, by second variation, summed by tetrahedra", "program": "dft", "known_error": "On 20 ferromagnetic metals in our tests, given their measured structures and orders, it had the measured easy direction for 16 and the anisotropy constant within a factor of two for 10, but another order can reverse its sign. r²SCAN has no unique form for spins that can tilt. On 60 random magnets with small cells, in the DFT code but with smearing, older PAW data and coarser k-meshes, the spin–orbit part in its multicollinear form, which we trust less, differed from the projected form's by a median of 21%, and had the other sign for 6. In the projected form, second variation came within 10% of self-consistent runs for 56 of the 58 of those that had both."}, "notes": ["With so heavy an element, second variation can be a third off a self-consistent result.", "The anisotropy is for 0 K, and includes the dipolar energy.", "The remaining notes are on the crystal's structure and ground state.", "r²SCAN puts the magnetic metals Cr, Fe and Co too low in energy beside many of their compounds, so one that has been made can seem unstable, most of all where that element is among its competing phases.", "r²SCAN can give a metal moments that are too large, or that the real one lacks, and can choose the wrong order."], "structure": {"cell": {"a": 3.771, "b": 3.799, "c": 3.959}, "sites": [["W", "1a", 0, 0, 0], ["Cr", "1d", 0.5, 0, 0.5], ["Ru", "1f", 0.5, 0.5, 0], ["Pt", "1g", 0, 0.5, 0.5]], "relaxed_in": "r²SCAN", "starting_structure": "a calculated one from the Alexandria database"}, "values": {"anisotropy_constant_MJ_per_m3": 0.29, "anisotropy_energy_meV_per_magnetic_atom": 0.1, "easy_axis": "a", "hard_axis": "b", "direction_is_clear_of_the_k_point_error": true}, "ground_state": {"method": "r²SCAN", "program": "dft", "energy_above_hull_meV_per_atom": 146, "magnetic_order": "antiferromagnetic"}, "notes_on_the_results": {"notes": ["In the calculated order, spins are opposed in all of the Cr–Cr pairs at 3.77 Å and in all at 3.80 Å. The real crystal's pattern can be another.", "Spin–orbit coupling is added to the collinear state by second variation. In r²SCAN the spin moments within atomic spheres are Cr ±2.08 μB.", "The easiest direction is a. Spins along c cost 0.101 meV per magnetic atom more, and along b, the hardest, 0.946. The barrier between the first two is K = 0.286 MJ/m³, to within about 0.045 from the k-points and how they are summed.", "In meV per magnetic atom, the energy along c less that along a is made of +0.071 from spin–orbit coupling in second variation with smearing, +0.031 from removing the smearing and −0.001 from the dipolar fields between the atoms (without a sample's shape). Half the change in each element's spin–orbit energy is W −0.068, Cr +0.004, Ru −0.029, Pt +0.218. That splits what two elements cause together equally between them, and would add up to the first part if second order were exact. Here the shares add up to +0.125, which is far from it, so they are at best a rough guide to which element causes the anisotropy.", "Orbital moments projected on orthogonalised (Löwdin) atomic orbitals are all under 0.002 μB.", "The dipolar part is summed over the spin density of the run without spin–orbit coupling. It leaves out each atom's field on itself, taking an atom to be all the points that lie nearest to it.", "In its projected form, r²SCAN sees the spin density only along the direction that is being tested, so a tilt of the spins away from that direction has no exchange field.", "The finest k-mesh has 9,261 points. The directions' energies are summed on it by tetrahedra, which have no smearing but converge more slowly with the k-mesh. The density, the spin and orbital moments and the elements' shares have a Gaussian smearing of 0.1 eV. The PAW data and the cutoff, of 627 eV, are the defaults of the DFT code."]}, "run_times": {"this_property": ["r²SCAN single point (8 atoms, 7×7×7 k-mesh, spin-polarised): 40 s on 4 vCPUs (Intel Xeon).", "NumPy and SciPy, dipolar sum over the spin density: 4 s on 4 vCPUs (Intel Xeon).", "r²SCAN single point with force-theorem magnetic anisotropy, continued from the converged state, 2 runs (8 atoms, 7×7×7 k-mesh, spin-polarised): 4.9 min (14×14×14 k-mesh for the non-self-consistent bands) and 19 min (21×21×21 k-mesh for the non-self-consistent bands) on 4 vCPUs (Intel Xeon).", "Together these used 97 vCPU-minutes."]}}